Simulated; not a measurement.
{"formula": "Zr5C3N2", "space_group": "R-3m", "property": "surface energy and work function", "of": {"face": "(0 0 0 1)", "terminations": ["half a plane of N, with Zr at 1.37 Å, C at 2.69 Å and Zr at 4.01 Å beneath it as cut", "half a plane of N, with Zr at 1.38 Å, C at 2.66 Å and Zr at 4.05 Å beneath it as cut"]}, "method": {"name": "r²SCAN on a slab", "program": "dft", "known_error": "In our r²SCAN tests, work functions were 0.2 eV too low on average and up to 0.7 (37 faces of 16 crystals), and five elements' mean surface energies within 21% of measurement; compounds' are untested."}, "notes": ["The surface stress is rough: in our test on one face of a metal, it went from 0.8 to 1.9 N/m with the mesh and the thickness.", "The cut leaves half of one plane on each side, and a face that ends in a whole plane can have very different values.", "The cut breaks 31.9 Zr–N (2.34 to 2.35 Å) and 31.9 Zr–Zr (3.34 Å) bonds per nm², for the two new faces together.", "The slab's two sides differ, so its energy and stress are their means, and any pair of numbers is in the order of the terminations.", "The slab is bare and stoichiometric. A learned potential (PET-OMat) chose its cut and starting positions, from which r²SCAN relaxed it, with its middle held. A reconstruction may have been missed, and no other thickness was tried."], "structure": {"cell": {"a": 3.296, "c": 40.453}, "sites": [["Zr", "3a", 0, 0, 0], ["Zr", "6c", 0, 0, 0.1994], ["Zr", "6c", 0, 0, 0.3995], ["C", "3b", 0, 0, 0.5], ["C", "6c", 0, 0, 0.2988], ["N", "6c", 0, 0, 0.1002]], "relaxed_in": "r²SCAN", "starting_structure": "a calculated one, made by putting other elements into a structure from the Materials Project or the Crystallography Open Database and relaxing it with the learned potential PET-OMat", "slab": {"atoms": 20, "thickness_A": 13.5, "surface_cell": {"a": 3.3, "b": 5.71, "gamma": 90.0}}}, "values": {"mean_surface_energy_J_per_m2": 2.82, "work_function_eV": [4.74, 4.79], "mean_tensile_surface_stress_averaged_over_directions_N_per_m": -2.1, "outer_atoms_move_out_from_slab_middle_A": [{"N": -0.36}, {"N": -0.36}]}, "ground_state": {"method": "r²SCAN", "program": "dft", "energy_above_hull_meV_per_atom": 8, "magnetic_order": "none"}, "run_times": {"this_property": ["The learned potential PET-OMat, first guess at the structure, which DFT may not use (10 atoms): 8 s on 4 vCPUs (Intel Xeon).", "The learned potential PET-OMat, screening and relaxations of candidate slabs, 3 runs (at most 112 atoms): from 18 s (1 face) to 2.6 min (14 faces) on 16 vCPUs, summing to 3.6 min.", "r²SCAN relaxation in a fixed cell (50 atoms, 33 k-points, cell with vacuum, 5 steps): 4 s on one H100 GPU.", "r²SCAN single point (50 atoms, 68 k-points, cell with vacuum): 32 s on 16 vCPUs (AMD EPYC).", "r²SCAN single point (10 atoms, 1,904 k-points): 64 s on 4 vCPUs (AMD EPYC).", "r²SCAN relaxation in a fixed cell, 3 runs (cell with vacuum): from 21 s (20 atoms, 77 k-points, 5 steps) to 1.7 min (80 atoms, 18 k-points, 6 steps) on 16 vCPUs (AMD EPYC), summing to 3.4 min.", "r²SCAN single point, 6 runs: from 25 s (10 atoms, 1,564 k-points) to 99 s (80 atoms, 36 k-points, cell with vacuum) on 16 vCPUs (AMD EPYC), summing to 5.7 min.", "Together these used 3.6 vCPU-hours and 4 s of an H100.", "These runs were for 4 cuts of its faces together."]}}